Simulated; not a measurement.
{"formula": "Mn2FeS4", "space_group": "Imma", "property": "plasma frequency and Fermi velocity", "method": {"name": "r²SCAN", "program": "The DFT code and BoltzTraP2 26.3.1", "known_error": "In our tests on 28 metals, its plasma frequencies missed the measured ones by 13% in the median and were mostly too high, most of all in the magnets Fe and FeSn, at 1.7 and 2.6 times the measured."}, "notes": ["BoltzTraP2 interpolated the bands from 6859 irreducible k-points. The sums over the Fermi surface are at 300 K, without spin–orbit coupling. The plasma frequency is Drude's, unscreened. All electrons are taken to have one mean free path λ, which isn't calculated. Correlations that make electrons heavier are left out.", "These are the figures of the magnetic order that is given, and can change much with that order.", "The remaining notes are on the crystal's structure and ground state.", "Without a U, r²SCAN can turn an insulating sulfide or selenide with moments into a metal, as r²SCAN did GaV₄S₈ in our tests, though most such metals had no gap in HSE06 either.", "r²SCAN can give a metal moments that are too large, or that the real one lacks, and can choose the wrong order."], "caution": "Some of these results are doubtful; see the notes after them.", "structure": {"cell": {"a": 7.268, "b": 7.142, "c": 10.011}, "sites": [["Mn", "4c", 0.25, 0.25, 0.25], ["Mn", "4e", 0, 0.25, 0.6182], ["Fe", "4a", 0, 0, 0], ["S", "8h", 0, 0.015, 0.2414], ["S", "8i", 0.2318, 0.25, 0.0093]], "relaxed_in": "r²SCAN", "starting_structure": "a calculated one from the Alexandria database"}, "values": {"plasma_frequency_eV": 1.37, "rms_fermi_velocity_1e5_m_per_s": 2.23, "resistivity_times_mean_free_path_1e-16_ohm_m2": 64.4, "lowest_plasma_frequency_eV": 1.18, "highest_plasma_frequency_eV": 1.57, "resistivity_times_mean_free_path_along_best_axis_1e-16_ohm_m2": 52.2, "resistivity_times_mean_free_path_along_worst_axis_1e-16_ohm_m2": 79.3, "spin_polarisation_of_current_percent": 100}, "ground_state": {"method": "r²SCAN", "program": "dft", "energy_above_hull_meV_per_atom": 63, "magnetic_order": "ferrimagnetic"}, "notes_on_the_results": {"notes": ["The plasma frequency is 1.57 eV along b, 1.33 along a and 1.18 along c, with a root mean square of 1.37.", "The resistivity times λ is 52.2 × 10⁻¹⁶ Ω m² along b, 67.4 along a and 79.3 along c, with a harmonic mean of 64.4.", "The mean plasma frequency is 1.37 eV for the majority spin and 0.00 eV for the minority spin, which add in squares. In these sums the two spins have 0.27 and 0.00 states per eV and atom. With one relaxation time, the current's spin polarisation is 100%, in favour of the majority spin.", "In this method it has few carriers, whose number rests on a slight overlap of the bands, so these figures are only rough.", "The remaining notes are on the crystal's structure and ground state.", "The crystal lies 63 meV per atom above another structure of this formula, one built by analogy in space group Fd-3m."]}, "run_times": {"this_property": ["r²SCAN single point with band energies, 32 runs (14 atoms, 7×7×7 k-mesh, spin-polarised): from 11 s (bands at 58 k-points) to 2.3 min (bands at 429 k-points) on 16 vCPUs, summing to 30 min.", "BoltzTraP2, band interpolation and Boltzmann transport, 5 runs (14 atoms): from 3 s (10 bands, 58 irreducible k-points) to 36 s (11 bands, 2,471 irreducible k-points) on 4 vCPUs (Intel Xeon), summing to 52 s.", "BoltzTraP2, band interpolation and Boltzmann transport (14 atoms, 11 bands, 6,859 irreducible k-points): 2.3 min on 32 vCPUs (AMD EPYC).", "Together these used 9.2 vCPU-hours."]}}